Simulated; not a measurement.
{"formula": "Rh3ZnGa2", "space_group": "P4/mmm", "property": "orbital make-up of the electronic states", "method": {"name": "r²SCAN, with Löwdin's projections of the states", "program": "our DFT code", "known_error": "In our tests on 61 crystals, our DFT code and VASP agreed within 0.05 eV on a centre and 1 point on a share nine times in ten, but another choice of orbitals often changes a share by 10 to 60% of itself, and typically moves a centre by 0.1 eV, or by 0.3 for an early metal's d and 0.7 for a metal's p."}, "notes": ["Our DFT code projects the states on free atoms' orbitals, made orthogonal by Löwdin's method, and our own script averages over energy, so counts and shares are approximate.", "A shell's centre is the mean energy of the middle 80% of its filled states, over all its element's atoms, and its marks are the means around their 10% and 90% points. Its count includes its share of the bonds, so a formally empty shell has one too.", "In our tests against measurement (in arXiv:1505.05245 and arXiv:2007.11150), r²SCAN put the d states of Zn and Cd 1.6 to 3.2 eV too high.", "Energies are from the Fermi level, and states are counted down to −12 eV, or −17 for Zn 3d, Ga 4s and Ga 4p. A shell may have gaps between its marks, so its centre is a mean and needn't be a level. Weight in a distant band can pull a mark far out, and the centre too.", "Densities of states are of both spins, and are converged to about 5%, except beside narrow peaks and in dips. Those at the Fermi level are averaged over about 0.1 eV, so beside a steep edge they take in its tail.", "The rest of the states lies in shells that aren't named, such as most elements' outer s, or in no orbital, as between the atoms. Most metals' empty p shells aren't projected on, so their neighbours' counts and shares take in part of that weight."], "values": {"filled_shells": {"Rh 4d": {"electrons_per_atom": 8.5, "centre_eV": -2.67, "lower_mark_eV": -5.3, "upper_mark_eV": -1.1}, "Zn 3d": {"electrons_per_atom": 10.0, "centre_eV": -7.13, "lower_mark_eV": -7.5, "upper_mark_eV": -6.2}, "Ga 4s": {"electrons_per_atom": 1.0, "centre_eV": -7.85, "lower_mark_eV": -10.0, "upper_mark_eV": -4.5}, "Ga 4p": {"electrons_per_atom": 2.1, "centre_eV": -4.48, "lower_mark_eV": -8.3, "upper_mark_eV": -1.5}}, "states_at_the_fermi_level_per_eV_per_atom": 0.22, "mean_states_per_eV_per_atom_in_ranges_from_the_fermi_level": {"−1.5 to 0 eV": 0.7, "−0.3 to 0 eV": 0.24, "0 to 0.3 eV": 0.17, "0 to 1.5 eV": 0.34}, "shares_at_the_fermi_level_percent": {"Rh 4d": 74, "Ga 4p": 13, "Ga 4s": 2, "Zn 3d": 1, "the rest": 10}, "states_at_the_fermi_level_per_eV_per_atom_of_its_element": {"Rh 4d": 0.32, "Zn 3d": 0.01, "Ga 4s": 0.012, "Ga 4p": 0.083}}, "structure": {"cell": {"a": 2.994, "c": 8.975}, "sites": [["Rh", "1a", 0, 0, 0], ["Rh", "2g", 0, 0, 0.3289], ["Zn", "1d", 0.5, 0.5, 0.5], ["Ga", "2h", 0.5, 0.5, 0.1706]], "relaxed_in": "r²SCAN", "starting_structure": "a calculated one from the Open Quantum Materials Database"}, "ground_state": {"method": "r²SCAN", "program": "our DFT code", "energy_above_hull_meV_per_atom": 16, "magnetic_order": "none"}, "notes_on_the_results": {"notes": ["Within 1.5 eV of the Fermi level the density of states, per eV and atom and averaged over about 0.1 eV, is highest (1.58) at the lower end of that range. Within 1.5 eV of the Fermi level it is lowest (0.16) at +0.25 eV.", "The remaining notes are on the crystal's structure and ground state.", "The crystal lies 16 meV per atom above another structure of this formula, one built by analogy with a form of Sc₂Rh₃Zn, in space group P-3m1."]}, "run_times": {"this_property": ["Our DFT code, r²SCAN single point with density of states (6 atoms, 576 k-points, 3,872-point k-mesh for the density of states): 28 s on 4 vCPUs (AMD EPYC)."]}}